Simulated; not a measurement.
{"formula": "Sr3Cu3(PO4)4", "space_group": "P2_1/c", "property": "electric field gradients and quadrupole couplings", "method": {"name": "r²SCAN+U (U = 3 eV on Cu)", "program": "dft", "known_error": "In our tests on 74 crystals, none a known magnet or with a U, 83 quadrupole couplings lay typically 10% from the measured ones, but small ones can be far off, and in four salts with nearly degenerate d orbitals Fe's Mössbauer splittings were mostly 1.6 to 3 times too large."}, "notes": ["The gradients are for atoms at rest. Vzz is the tensor's principal value of largest size. A coupling is the size of eQVzz/h, for the isotope's tabulated quadrupole moment Q (Stone, IAEA, INDC(NDS)-0833, 2021). A site's number counts its element's sites in the structure's order.", "The gradients are those of the magnetic state, whose order, uneven filling of the orbitals or slight distortion can give a site a gradient or an asymmetry that the structure's symmetry forbids. Where it makes a site's atoms differ, the largest is given. An NQR line leaves out the hyperfine field of that order, which would split it.", "The remaining notes are on the crystal's structure and ground state.", "In our tests on ten oxides and oxychlorides of divalent Cu, the gap in r²SCAN with a U missed measured ones by 0.4 eV on average, and was from 1.0 too narrow to 0.4 too wide.", "r²SCAN+U can choose the wrong magnetic order, or give one to a crystal that really has none."], "caution": "Some of these results are doubtful; see the notes after them.", "values": {"sites": {"Sr1": {"Vzz_1e21_V_per_m2": -11.1, "asymmetry": 0.72, "isotope": "87Sr", "quadrupole_coupling_size_MHz": 82.0, "highest_NQR_line_MHz": 13.1}, "Sr2": {"Vzz_1e21_V_per_m2": 3.47, "asymmetry": 0.79, "isotope": "87Sr", "quadrupole_coupling_size_MHz": 25.6, "highest_NQR_line_MHz": 4.04}, "Cu1": {"Vzz_1e21_V_per_m2": -11.3, "asymmetry": 0.11, "Vzz_axis": "at 90° to its shortest bond (to O)", "isotope": "63Cu", "quadrupole_coupling_size_MHz": 59.9, "highest_NQR_line_MHz": 30.0}, "Cu2": {"Vzz_1e21_V_per_m2": 21.1, "asymmetry": 0.55, "Vzz_axis": "towards a neighbouring O", "isotope": "63Cu", "quadrupole_coupling_size_MHz": 112, "highest_NQR_line_MHz": 58.8}, "P1": {"Vzz_1e21_V_per_m2": 2.01, "asymmetry": 0.93}, "P2": {"Vzz_1e21_V_per_m2": -2.33, "asymmetry": 0.77}, "O1": {"Vzz_1e21_V_per_m2": 7.76, "asymmetry": 0.42, "isotope": "17O", "quadrupole_coupling_size_MHz": 4.81, "highest_NQR_line_MHz": 1.4}, "O2": {"Vzz_1e21_V_per_m2": 7.93, "asymmetry": 0.21, "isotope": "17O", "quadrupole_coupling_size_MHz": 4.91, "highest_NQR_line_MHz": 1.46}, "O3": {"Vzz_1e21_V_per_m2": 8.49, "asymmetry": 0.58, "isotope": "17O", "quadrupole_coupling_size_MHz": 5.25, "highest_NQR_line_MHz": 1.49}, "O4": {"Vzz_1e21_V_per_m2": 9.47, "asymmetry": 0.22, "isotope": "17O", "quadrupole_coupling_size_MHz": 5.86, "highest_NQR_line_MHz": 1.74}, "O5": {"Vzz_1e21_V_per_m2": 9.52, "asymmetry": 0.36, "isotope": "17O", "quadrupole_coupling_size_MHz": 5.89, "highest_NQR_line_MHz": 1.73}, "O6": {"Vzz_1e21_V_per_m2": -8.44, "asymmetry": 0.92, "isotope": "17O", "quadrupole_coupling_size_MHz": 5.22, "highest_NQR_line_MHz": 1.4}, "O7": {"Vzz_1e21_V_per_m2": 7.99, "asymmetry": 0.16, "isotope": "17O", "quadrupole_coupling_size_MHz": 4.95, "highest_NQR_line_MHz": 1.48}, "O8": {"Vzz_1e21_V_per_m2": 9.24, "asymmetry": 0.38, "isotope": "17O", "quadrupole_coupling_size_MHz": 5.72, "highest_NQR_line_MHz": 1.67}}}, "structure": {"cell": {"a": 9.234, "b": 4.944, "c": 17.363, "beta": 119.93}, "sites": [["Sr", "2a", 0, 0, 0], ["Sr", "4e", 0.3068, 0.0354, 0.2638], ["Cu", "2d", 0.5, 0, 0.5], ["Cu", "4e", 0.2037, 0.5315, 0.3788], ["P", "4e", 0.0313, 0.5225, 0.1633], ["P", "4e", 0.4389, 0.5107, 0.5874], ["O", "4e", 0.0205, 0.6705, 0.6438], ["O", "4e", 0.0916, 0.1323, 0.6091], ["O", "4e", 0.1393, 0.5742, 0.8513], ["O", "4e", 0.1719, 0.0185, 0.7622], ["O", "4e", 0.2693, 0.564, 0.5038], ["O", "4e", 0.4266, 0.191, 0.9187], ["O", "4e", 0.4356, 0.587, 0.6711], ["O", "4e", 0.4946, 0.2126, 0.5927]], "relaxed_in": "r²SCAN+U (U = 3 eV on Cu)", "starting_structure": "a calculated one from the Materials Project"}, "ground_state": {"method": "r²SCAN+U", "program": "dft", "energy_above_hull_meV_per_atom": 0, "magnetic_order": "ferrimagnetic", "kind_of_order_is_decided_in_this_method": false}, "notes_on_the_results": {"notes": ["By Löwdin's projections, Cu1's d orbitals hold 9.25 electrons, and dxy + dx²−y² − (dxz + dyz)/2 − dz² is −0.66, with z along the axis of Vzz; Cu2's d orbitals hold 9.23 electrons, and dxy + dx²−y² − (dxz + dyz)/2 − dz² is +0.68, with z along the axis of Vzz. These counts move charge from anions to cations, so they compare only between sites with like neighbours, and to about 0.03 electron. A positive imbalance makes Vzz more positive, but uneven p orbitals, which aren't counted, often outweigh it.", "Where the asymmetry is near 1, Vzz's sign and axis say little.", "The remaining notes are on the crystal's structure and ground state.", "The magnetic order is undecided, since the lowest states are too close to rank with confidence.", "The electrons with a U may settle in several states, and this is the lowest that a search found in this cell."]}, "run_times": {"this_property": ["r²SCAN+U single point with electric field gradients (52 atoms, 60 k-points, spin-polarised): 2.0 min on 16 vCPUs (AMD EPYC).", "r²SCAN+U single point (52 atoms, 60 k-points, spin-polarised): 2.1 min on 16 vCPUs (AMD EPYC).", "Together these used 67 vCPU-minutes."]}}